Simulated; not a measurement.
{"title": "Diffusion of Li through Al₃Sc, by Al vacancies", "series": ["Guests in Al₃Sc, on the Al site", "Li in intermetallic compounds, on a host atom's site"], "method": "Plane-wave PAW DFT in our DFT code, in a neutral periodic cell of the ideal crystal, of fixed size, at 0 K, with no zero-point energy or spin–orbit coupling. The learned potential PET-OMat-S 1.0 proposed starting structures, and gives none of the values. r²SCAN relaxed them with quicker settings: a 2×2×2 k-mesh, a smearing of 0.2 eV, coarser grids, larger cores for a host's late metals, and plane waves that fade out around 390 eV. r²SCAN's energies are single points at those structures, on a 6×6×6 mesh (interpolated from a coarser one) with that cutoff at 390 eV and a search for lower electronic and magnetic states, and are extrapolated from a smearing of 0.1 eV to none. PBEsol, RPBE and optB86b-vdW gave single points on the coarse mesh, with spin only where r²SCAN has moments and with those structures stretched to each one's own lattice, and take r²SCAN's correction for the mesh.", "search": "The potential found 11 forms and tried 31 paths between them. r²SCAN then made 12 relaxations, screened the saddles that could matter by single points, and made 5 climbing-image elastic bands, from bent starts. No saddle's vibrations were calculated. The search allows one vacancy, within 5.3 Å of the guest, and at most one host atom on a wrong site, so it leaves out clusters of vacancies. This is diffusion through the perfect lattice, while in a real film grain boundaries are often much faster.", "definitions": "The migration barrier is the highest saddle of the lowest path found on which the guest can travel without end, over the defect's lowest form. The pair has to travel as a whole, so the vacancy must also get round the guest, or leave it and come back. A binding energy is positive where the two attract. The activation energies are the highest saddle over the lone guest on its site, with and without the cost of making the vacancy, and hold at low temperature while few guests are paired. But where a vacancy costs less than the binding energy, most guests on these sites are paired in equilibrium, so the one with equilibrium vacancies counts from the pair, and equals the migration barrier. Clusters aren't allowed for. A guest that prefers another sort of site has to pay that difference too. A removed host atom goes to a reservoir at either of two limits. Each is where the host meets that pure element (face-centred cubic Al; hexagonal close-packed Sc) or, if that comes first, where the other element's vacancies cost nothing. Each method has its own limits, which are named as in r²SCAN. These are outer bounds, which ignore antisites, the host's other compounds and any that the guest would form. A relaxation volume is by how much the defect would swell a free crystal, and directions are on the conventional cell's three axes.", "known_errors": "Against measurements, the main method's activation energies with equilibrium vacancies, taken at a pure element's chemical potential or midway between the two and not at these records' narrower limits, were 51% off on average (2.25 eV, and at worst 101% too high, for Mo in MoSi₂) for 10 cases in TiC, ZrC, NbC, NiAl, MoSi₂, TiSi₂, CoSi₂ and TiN, and 9 were too high. That misses our mark for the values. The other functionals erred alike. The cell's size and the search's limits explain a part. The rest, which wasn't tested, is probably that real samples are off stoichiometry, and diffuse by clusters of defects or along boundaries. So diffusion in a real film may be many decades faster. The barrier wasn't checked apart from the other terms. In tests, a final mesh 1.6 times as dense moved 9 barriers by 0.01 eV on average (0.4% of their size, and 0.03 eV at most), and 21 vacancies' formation energies by 0.03 eV on average (1.4% of their size, and 0.13 eV at most). Cells of twice the size moved 14 barriers by 0.09 eV on average (3.0% of their size, and 0.39 eV at most), and 12 vacancies' formation energies by 0.07 eV on average (2.3% of their size, and 0.29 eV at most). VASP in our DFT code's place moved 7 barriers by 0.01 eV on average (0.3% of their size, and 0.02 eV at most), and 4 vacancies' formation energies by 0.01 eV on average (0.3% of their size, and 0.02 eV at most). The search can miss a lower path or form. Of 53 routes that a test searched again, twice as hard and with other potentials, 4 ended with a saddle or a resting form over 0.1 eV lower, and 2 with one that much higher, by up to 23% of the barrier. Binding energies are less sure in proportion. The denser mesh moved 7 of them by 0.03 eV on average (9% of their size, and 0.06 eV at most), and the larger cells moved 10 by 0.04 eV (10%, and 0.14 eV at most).", "host": {"name": "Al₃Sc", "structure": "Cu₃Au type", "space_group": "Pm-3m (221)", "r²SCAN lattice constants, Å": [4.087, 4.087, 4.087], "r²SCAN bulk modulus, GPa": 94, "supercell": "108 sites, at least 12.26 Å from their images", "formation energy, eV per atom": {"r²SCAN": -0.49, "PBEsol": -0.47, "RPBE": -0.44, "optB86b-vdW": -0.48}, "r²SCAN mean Bader charges, e": {"Al": -0.42, "Sc": 1.25}, "r²SCAN chemical potentials, in eV from the pure elements'": {"Al-rich": {"Al": 0.0, "Sc": -1.96}, "Sc-rich": {"Al": -0.65, "Sc": 0.0}}}, "values": {"migration barrier, eV": {"r²SCAN": 1.08, "PBEsol": 1.03, "RPBE": 0.95, "optB86b-vdW": 0.98}, "vacancy's formation energy, eV": {"against pure Al": {"r²SCAN": 1.51, "PBEsol": 1.57, "RPBE": 1.35, "optB86b-vdW": 1.45}, "Al-rich": {"r²SCAN": 1.51, "PBEsol": 1.57, "RPBE": 1.35, "optB86b-vdW": 1.45}, "Sc-rich": {"r²SCAN": 0.86, "PBEsol": 0.94, "RPBE": 0.76, "optB86b-vdW": 0.81}}, "activation energy with equilibrium vacancies, eV": {"Al-rich": {"r²SCAN": 2.69, "PBEsol": 2.7, "RPBE": 2.39, "optB86b-vdW": 2.54}, "Sc-rich": {"r²SCAN": 2.04, "PBEsol": 2.07, "RPBE": 1.81, "optB86b-vdW": 1.9}}, "binding energy of the lowest pair, eV": {"r²SCAN": -0.1, "PBEsol": -0.1, "RPBE": -0.09, "optB86b-vdW": -0.11}, "activation energy at a fixed concentration of vacancies, eV": {"r²SCAN": 1.18, "PBEsol": 1.13, "RPBE": 1.05, "optB86b-vdW": 1.09}, "r²SCAN binding energy of a pair 5.01 Å apart, eV": -0.1, "the path's highest hop that moves the guest": {"in which": "the guest moves 2.85 Å", "its top over the lowest pair, eV": {"r²SCAN": 0.67, "PBEsol": 0.67, "RPBE": 0.64, "optB86b-vdW": 0.68}}, "directions": "That barrier is for travel in all three dimensions.", "agreement": "r²SCAN, PBEsol, RPBE and optB86b-vdW put the migration barrier from 0.95 to 1.08 eV, a spread of 12% of r²SCAN's value."}, "rates": {"about": "Each is log₁₀ of a rate in s⁻¹, as ν exp(−E/kT) with that functional's energy. ν is 4.9 THz, the frequency in a sine-shaped well of the limiting hop's r²SCAN height, length and mass. That leaves out the entropy and the number of equivalent hops, which can add two or more decades, and an error of 0.1 eV is 0.75 decades at 400 °C.", "one pair's passages over the highest saddle": {"100 °C": {"r²SCAN": -1.9, "PBEsol": -1.2, "RPBE": -0.2, "optB86b-vdW": -0.6}, "400 °C": {"r²SCAN": 4.6, "PBEsol": 5.0, "RPBE": 5.6, "optB86b-vdW": 5.3}, "800 °C": {"r²SCAN": 7.6, "PBEsol": 7.8, "RPBE": 8.2, "optB86b-vdW": 8.1}}}, "the lowest form, in r²SCAN": {"form": "The guest is on a site of Al, 0.0 Å from its centre. Empty site: Al (5.0 Å from the guest).", "guest's nearest atoms' distances, Å": {"Al": [2.85, 2.86, 2.86, 2.86, 2.86, 2.86, 2.87, 2.88], "Sc": [2.92, 2.93, 2.93, 2.93]}, "guest's Bader charge, e": 0.83, "guest's Bader volume, Å³": 3.4, "guest's moment, μB": 0.0, "relaxation volume, Å³": 1.1, "atoms around the guest (x y z from it, Å)": "Al 0.01 2.01 2.02; Al 2.02 0.00 -2.02; Al 0.00 -2.02 -2.02; Al 0.00 2.02 -2.02; Al -2.03 0.00 -2.02; Al -2.02 0.00 2.03; Al 0.03 -2.03 2.03; Al 2.05 -0.01 2.03; Sc 2.07 -2.07 0.00; Sc -2.07 -2.07 0.01; Sc 2.07 2.07 0.00; Sc -2.07 2.07 0.00"}, "the highest saddle, in r²SCAN": {"on a hop in which": "an atom of Al moves 2.8 Å", "that atom's nearest atoms' distances, Å": {"Al": [2.55, 2.56, 3.0, 3.01, 3.3], "Sc": [2.75, 2.75]}, "guest's nearest atoms' distances, Å": {"Al": [2.81, 2.83, 2.83, 2.88, 2.9, 2.9, 2.96, 3.33], "Sc": [2.93, 2.93, 2.98, 2.98]}, "guest's Bader charge, e": 0.83, "guest's Bader volume, Å³": 3.5, "guest's moment, μB": 0.0, "relaxation volume, Å³": 5.3, "atoms around the guest (x y z from it, Å)": "Al 0.00 -2.00 -1.98; Al 2.04 0.09 1.97; Al -2.04 0.09 1.97; Al 0.00 2.11 1.96; Al -2.02 0.09 -2.08; Al 2.02 0.09 -2.08; Sc 2.18 -1.96 -0.08; Sc -2.18 -1.96 -0.08; Al 0.00 2.11 -2.07; Sc 2.06 2.16 -0.05; Sc -2.06 2.16 -0.05; Al 0.00 -3.14 1.11"}, "path": {"about": "Energies here are r²SCAN's with the quicker settings, over form A, which is the lowest with the final ones. These hops can be repeated without end, and each round advances the guest by 2.36 Å along [1 1 -1] on average.", "forms": {"A": {"energy, eV": 0.0, "form": "The guest is on a site of Al, 0.0 Å from its centre. Empty site: Al (5.0 Å from the guest)."}, "B": {"energy, eV": 0.05, "form": "The guest is on a site of Al, 0.02 Å from its centre. Empty site: Al (4.1 Å from the guest)."}, "C": {"energy, eV": 0.11, "form": "The guest is on a site of Al, 0.02 Å from its centre. Empty site: Al (2.9 Å from the guest)."}, "D": {"energy, eV": 0.0, "form": "The guest is on a site of Al, 0.0 Å from its centre. Empty site: Al (4.1 Å from the guest)."}}, "hops": [{"from": "A", "to": "B", "in which": "an atom of Al moves 2.83 Å", "top, eV": 1.08}, {"from": "B", "to": "C", "in which": "an atom of Al moves 2.8 Å", "top, eV": 1.08}, {"from": "C", "to": "D", "in which": "an atom of Al moves 2.82 Å", "top, eV": 1.07}, {"from": "D", "to": "C", "in which": "an atom of Al moves 2.82 Å", "top, eV": 1.07}, {"from": "C", "to": "C", "in which": "the guest moves 2.85 Å", "top, eV": 0.69}, {"from": "C", "to": "B", "in which": "an atom of Al moves 2.8 Å", "top, eV": 1.08}, {"from": "B", "to": "A", "in which": "an atom of Al moves 2.83 Å", "top, eV": 1.08}]}, "run_times": ["r²SCAN relaxation of the perfect supercell, in our DFT code (108 atoms): 33 s on 16 vCPUs (AMD EPYC).", "r²SCAN single points at the full cutoff, on the fine mesh with a search for lower electronic states, and on the coarse mesh, in our DFT code, 10 runs (107 to 108 atoms): 407 to 632 s each on 16 vCPUs (AMD EPYC, Intel Xeon).", "single points in PBEsol, RPBE, optB86b-vdW, in our DFT code, 4 runs (107 to 108 atoms): 71 to 783 s each on 8 vCPUs (AMD EPYC).", "relaxations of a reference crystal or molecule in each functional, in our DFT code, 8 runs (2 to 4 atoms): 5 to 13 s each on 8 vCPUs (AMD EPYC).", "a search for forms and paths with the learned potential PET-OMat-S 1.0, which only proposes structures (107 atoms): 236 s on 8 vCPUs (AMD EPYC).", "a stretch of the search for the lowest path, which is many r²SCAN relaxations and elastic bands, in our DFT code (107 atoms): 994 s on 16 vCPUs (AMD EPYC).", "a search for single sites' forms with the learned potential PET-OMat-S 1.0, which only proposes structures, 2 runs (107 to 108 atoms): 50 to 114 s each on 4 vCPUs (AMD EPYC, Intel Xeon).", "r²SCAN relaxations of one site, in our DFT code, 2 runs (107 to 108 atoms): 53 to 89 s each on 8 vCPUs (AMD EPYC)."]}